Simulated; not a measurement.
{"series": "Hyperfine couplings: oxygen vacancies in amorphous In–Ga–Zn oxide (In:Ga:Zn = 4:1:1)", "what_changes": "the site", "about": "These values are gathered from the members' own records, and the series may have further members that aren't given here. A pair of members is compared in the methods that have both. The methods disagree on it if two put it in opposite orders, each by more than any stated margin, and it's otherwise too close to tell if one is within that margin. Signs are counted likewise. A percentage is null where the mean size is within the margin. Agreement between methods doesn't show that they're right.", "quantities": [{"quantity": "the standard deviation of the whole ESR pattern at charge +1, in mT", "methods_and_checks": ["Plane-wave PAW DFT in VASP 6.6.1, with the potentials In_d, Ga_d_GW, Zn, O and H, at 450 eV, in a periodic amorphous cell of about 72 metal atoms, made self-consistent at the one k-point (¼, ¼, ¼). Each run begins with a rough one in PBEsol, which in a charged cell gives a BRMIX warning, as it starts from neutral atoms. Every run is a single point at a structure that r²SCAN relaxed in our DFT code, in a cell that a learned potential had quenched. A defect's structure is a minimum from a search about one site. It needn't be the lowest there, nor its charge the stable one. The cell has one defect for about 100 O, and a uniform background cancels any charge. Its O are matched to the perfect film's by the least movement, which also names any vacant site, and a distance from the defect is from the nearest of that site and its H. r²SCAN and LAK are meta-GGAs, and HSE06 is a screened hybrid. A hyperfine coupling, as ESR or ENDOR sees it, is between the cell's one unpaired electron and a nucleus, with the atoms at rest, scalar relativity and no spin–orbit coupling. It has an isotropic (Fermi contact) part and a dipolar one, and its principal values include both. The core's polarisation is included for O, and left out for the metals. The nuclear g-factors are 5.586 for ¹H, −0.758 for ¹⁷O, 1.231 for ¹¹⁵In, 1.344 for ⁶⁹Ga and 0.350 for ⁶⁷Zn, from PySCF's table. An atom's spin is that within its own sphere, so the atoms' spins add up to less than one, and H's small sphere holds only about 37% of a neutral H atom's. The spread is the share of the atoms over which the spin lies, by the participation ratio of their spins' sizes. The pattern's standard deviation is that in field of all the ESR lines together, resolved splittings included, from the couplings of all the cell's In, Ga and H, taken as those isotopes, over all directions, at a g of 2 and in a much greater field. It isn't one line's width, and where one nucleus gives most of it, ESR may see separate lines. In, Ga and Zn count as bonded to O within 2.65, 2.35 and 2.5 Å, and to H within 2.45, 2.2 and 2.25, and H to O within 1.3. Such a form is almost never the stable one, and many sites have none. Of about 2,100, 99% lay over the mean of the two neighbouring charges in HSE06, and a neutral H atom by 1.7 to 3.2 eV. In eight small radicals in r²SCAN, each element's largest principal values were on average within 3% of those of PySCF with all electrons. In another, whose spin lies in a p orbital of O, r²SCAN's isotropic part there was 50% too large, and HSE06's 4%. At a Zn with spin in its d shell, the core's term that is left out can exceed the isotropic coupling. In six defects' cells in r²SCAN, four k-points moved the largest isotropic coupling by at most 3%, though in three the gap closed, so a larger cell, which wasn't tried, might not hold the electron so. LAK's and HSE06's values are at r²SCAN's structure, and would differ at their own. No second code has repeated a film. Against the largest principal values at ten nuclei, of interstitial Zn in ZnSe, H in CaF₂, muonium in MgO and the radicals ZnH, GaO and InO, HSE06's median miss was 5%, with eight within 30%, which passes our bars of 15% and three quarters. r²SCAN's was 5%, and LAK's 6%. But the only Ga and In among them, in GaO and InO, were 46 and 68% too small in HSE06, 30 and 44% in r²SCAN, and 10 and 12% in LAK. We found no measured coupling of a vacancy, or in a film."], "members": [{"member": "cell 1, site 126", "note": "Its form is shallow in r²SCAN, and may ionise in a larger cell. Its form lies over another that a wider search found at its site.", "r²SCAN": 69.5, "LAK": 68.0, "HSE06": 69.5}, {"member": "cell 1, site 126, from a later search", "note": "Its form is shallow in r²SCAN, and may ionise in a larger cell.", "r²SCAN": 70.6, "LAK": 65.8, "HSE06": 71.3}, {"member": "cell 2, site 167", "note": "Its form is shallow in r²SCAN, and may ionise in a larger cell.", "r²SCAN": 282.6, "LAK": 278.4, "HSE06": 307.3}, {"member": "cell 4, site 98", "note": "Its form is shallow in r²SCAN, and may ionise in a larger cell.", "r²SCAN": 274.1, "LAK": 288.4, "HSE06": 302.7}, {"member": "cell 5, site 165", "note": "Its form is shallow in r²SCAN, and may ionise in a larger cell.", "r²SCAN": 187.9, "LAK": 180.5, "HSE06": 202.8}, {"member": "cell 6, site 143", "note": "Its form is shallow in r²SCAN, and may ionise in a larger cell.", "r²SCAN": 381.0, "LAK": 403.2, "HSE06": 409.3}, {"member": "cell 6, site 173", "r²SCAN": 637.1, "LAK": 662.3, "HSE06": 662.0}, {"member": "cell 6, site 86", "note": "Its form is shallow in r²SCAN, and may ionise in a larger cell.", "r²SCAN": 231.3, "LAK": 234.2, "HSE06": 258.1}, {"member": "cell 7, site 106", "note": "Its form is shallow in r²SCAN, and may ionise in a larger cell.", "r²SCAN": 212.3, "LAK": 213.9, "HSE06": 239.8}, {"member": "cell 7, site 130", "r²SCAN": 206.9, "LAK": 205.7, "HSE06": 220.6}, {"member": "cell 7, site 164", "note": "Its form relaxes to another structure in HSE06.", "r²SCAN": 46.1, "LAK": 48.8, "HSE06": 48.9}, {"member": "cell 7, site 169", "note": "Its form is shallow in r²SCAN, and may ionise in a larger cell.", "r²SCAN": 192.1, "LAK": 189.8, "HSE06": 210.7}], "agreement": {"margin": 1.0, "all methods": {"on_each_member's_sign": {"agree": 12, "disagree": 0}, "on_each_pair's_order": {"agree": 64, "disagree": 2}}, "LAK against r²SCAN": {"on_each_member's_sign": {"agree": 12, "disagree": 0}, "on_each_pair's_order": {"agree": 64, "disagree": 2}, "mean_difference": 3.96, "mean_absolute_difference_as_percent_of_the_mean_size": 3.2, "mean_absolute_difference_in_changes_between_members_as_percent_of_their_mean_size": 6.8}, "HSE06 against r²SCAN": {"on_each_member's_sign": {"agree": 12, "disagree": 0}, "on_each_pair's_order": {"agree": 66, "disagree": 0}, "mean_difference": 17.6, "mean_absolute_difference_as_percent_of_the_mean_size": 7.6, "mean_absolute_difference_in_changes_between_members_as_percent_of_their_mean_size": 7.4}}}, {"quantity": "⁶⁹Ga's isotropic coupling at the metal with the most spin at charge +1, in MHz", "methods_and_checks": ["Plane-wave PAW DFT in VASP 6.6.1, with the potentials In_d, Ga_d_GW, Zn, O and H, at 450 eV, in a periodic amorphous cell of about 72 metal atoms, made self-consistent at the one k-point (¼, ¼, ¼). Each run begins with a rough one in PBEsol, which in a charged cell gives a BRMIX warning, as it starts from neutral atoms. Every run is a single point at a structure that r²SCAN relaxed in our DFT code, in a cell that a learned potential had quenched. A defect's structure is a minimum from a search about one site. It needn't be the lowest there, nor its charge the stable one. The cell has one defect for about 100 O, and a uniform background cancels any charge. Its O are matched to the perfect film's by the least movement, which also names any vacant site, and a distance from the defect is from the nearest of that site and its H. r²SCAN and LAK are meta-GGAs, and HSE06 is a screened hybrid. A hyperfine coupling, as ESR or ENDOR sees it, is between the cell's one unpaired electron and a nucleus, with the atoms at rest, scalar relativity and no spin–orbit coupling. It has an isotropic (Fermi contact) part and a dipolar one, and its principal values include both. The core's polarisation is included for O, and left out for the metals. The nuclear g-factors are 5.586 for ¹H, −0.758 for ¹⁷O, 1.231 for ¹¹⁵In, 1.344 for ⁶⁹Ga and 0.350 for ⁶⁷Zn, from PySCF's table. An atom's spin is that within its own sphere, so the atoms' spins add up to less than one, and H's small sphere holds only about 37% of a neutral H atom's. The spread is the share of the atoms over which the spin lies, by the participation ratio of their spins' sizes. The pattern's standard deviation is that in field of all the ESR lines together, resolved splittings included, from the couplings of all the cell's In, Ga and H, taken as those isotopes, over all directions, at a g of 2 and in a much greater field. It isn't one line's width, and where one nucleus gives most of it, ESR may see separate lines. In, Ga and Zn count as bonded to O within 2.65, 2.35 and 2.5 Å, and to H within 2.45, 2.2 and 2.25, and H to O within 1.3. Such a form is almost never the stable one, and many sites have none. Of about 2,100, 99% lay over the mean of the two neighbouring charges in HSE06, and a neutral H atom by 1.7 to 3.2 eV. In eight small radicals in r²SCAN, each element's largest principal values were on average within 3% of those of PySCF with all electrons. In another, whose spin lies in a p orbital of O, r²SCAN's isotropic part there was 50% too large, and HSE06's 4%. At a Zn with spin in its d shell, the core's term that is left out can exceed the isotropic coupling. In six defects' cells in r²SCAN, four k-points moved the largest isotropic coupling by at most 3%, though in three the gap closed, so a larger cell, which wasn't tried, might not hold the electron so. LAK's and HSE06's values are at r²SCAN's structure, and would differ at their own. No second code has repeated a film. Against the largest principal values at ten nuclei, of interstitial Zn in ZnSe, H in CaF₂, muonium in MgO and the radicals ZnH, GaO and InO, HSE06's median miss was 5%, with eight within 30%, which passes our bars of 15% and three quarters. r²SCAN's was 5%, and LAK's 6%. But the only Ga and In among them, in GaO and InO, were 46 and 68% too small in HSE06, 30 and 44% in r²SCAN, and 10 and 12% in LAK. We found no measured coupling of a vacancy, or in a film."], "members": [{"member": "cell 1, site 126, Ga 59 (3 O)", "note": "Its form is shallow in r²SCAN, and may ionise in a larger cell. Its form lies over another that a wider search found at its site.", "r²SCAN": 1543.0, "LAK": 1588.0, "HSE06": 1553.0}, {"member": "cell 1, site 126, from a later search, Ga 59 (3 O)", "note": "Its form is shallow in r²SCAN, and may ionise in a larger cell.", "r²SCAN": 1303.0, "LAK": 1332.0, "HSE06": 1318.0}, {"member": "cell 7, site 164, Ga 58 (3 O)", "note": "Its form relaxes to another structure in HSE06.", "r²SCAN": 1134.0, "LAK": 1203.0, "HSE06": 1209.0}], "agreement": {"margin": 10.0, "all methods": {"on_each_member's_sign": {"agree": 3, "disagree": 0}, "on_each_pair's_order": {"agree": 3, "disagree": 0}}, "LAK against r²SCAN": {"on_each_member's_sign": {"agree": 3, "disagree": 0}, "on_each_pair's_order": {"agree": 3, "disagree": 0}, "mean_difference": 47.7, "mean_absolute_difference_as_percent_of_the_mean_size": 3.6, "mean_absolute_difference_in_changes_between_members_as_percent_of_their_mean_size": 9.8}, "HSE06 against r²SCAN": {"on_each_member's_sign": {"agree": 3, "disagree": 0}, "on_each_pair's_order": {"agree": 3, "disagree": 0}, "mean_difference": 33.3, "mean_absolute_difference_as_percent_of_the_mean_size": 2.5, "mean_absolute_difference_in_changes_between_members_as_percent_of_their_mean_size": 15.9}}}, {"quantity": "¹¹⁵In's isotropic coupling at the metal with the most spin at charge +1, in MHz", "methods_and_checks": ["Plane-wave PAW DFT in VASP 6.6.1, with the potentials In_d, Ga_d_GW, Zn, O and H, at 450 eV, in a periodic amorphous cell of about 72 metal atoms, made self-consistent at the one k-point (¼, ¼, ¼). Each run begins with a rough one in PBEsol, which in a charged cell gives a BRMIX warning, as it starts from neutral atoms. Every run is a single point at a structure that r²SCAN relaxed in our DFT code, in a cell that a learned potential had quenched. A defect's structure is a minimum from a search about one site. It needn't be the lowest there, nor its charge the stable one. The cell has one defect for about 100 O, and a uniform background cancels any charge. Its O are matched to the perfect film's by the least movement, which also names any vacant site, and a distance from the defect is from the nearest of that site and its H. r²SCAN and LAK are meta-GGAs, and HSE06 is a screened hybrid. A hyperfine coupling, as ESR or ENDOR sees it, is between the cell's one unpaired electron and a nucleus, with the atoms at rest, scalar relativity and no spin–orbit coupling. It has an isotropic (Fermi contact) part and a dipolar one, and its principal values include both. The core's polarisation is included for O, and left out for the metals. The nuclear g-factors are 5.586 for ¹H, −0.758 for ¹⁷O, 1.231 for ¹¹⁵In, 1.344 for ⁶⁹Ga and 0.350 for ⁶⁷Zn, from PySCF's table. An atom's spin is that within its own sphere, so the atoms' spins add up to less than one, and H's small sphere holds only about 37% of a neutral H atom's. The spread is the share of the atoms over which the spin lies, by the participation ratio of their spins' sizes. The pattern's standard deviation is that in field of all the ESR lines together, resolved splittings included, from the couplings of all the cell's In, Ga and H, taken as those isotopes, over all directions, at a g of 2 and in a much greater field. It isn't one line's width, and where one nucleus gives most of it, ESR may see separate lines. In, Ga and Zn count as bonded to O within 2.65, 2.35 and 2.5 Å, and to H within 2.45, 2.2 and 2.25, and H to O within 1.3. Such a form is almost never the stable one, and many sites have none. Of about 2,100, 99% lay over the mean of the two neighbouring charges in HSE06, and a neutral H atom by 1.7 to 3.2 eV. In eight small radicals in r²SCAN, each element's largest principal values were on average within 3% of those of PySCF with all electrons. In another, whose spin lies in a p orbital of O, r²SCAN's isotropic part there was 50% too large, and HSE06's 4%. At a Zn with spin in its d shell, the core's term that is left out can exceed the isotropic coupling. In six defects' cells in r²SCAN, four k-points moved the largest isotropic coupling by at most 3%, though in three the gap closed, so a larger cell, which wasn't tried, might not hold the electron so. LAK's and HSE06's values are at r²SCAN's structure, and would differ at their own. No second code has repeated a film. Against the largest principal values at ten nuclei, of interstitial Zn in ZnSe, H in CaF₂, muonium in MgO and the radicals ZnH, GaO and InO, HSE06's median miss was 5%, with eight within 30%, which passes our bars of 15% and three quarters. r²SCAN's was 5%, and LAK's 6%. But the only Ga and In among them, in GaO and InO, were 46 and 68% too small in HSE06, 30 and 44% in r²SCAN, and 10 and 12% in LAK. We found no measured coupling of a vacancy, or in a film."], "members": [{"member": "cell 2, site 167, In 5 (5 O)", "note": "Its form is shallow in r²SCAN, and may ionise in a larger cell.", "r²SCAN": 2302.0, "LAK": 2258.0, "HSE06": 2510.0}, {"member": "cell 4, site 98, In 22 (4 O)", "note": "Its form is shallow in r²SCAN, and may ionise in a larger cell.", "r²SCAN": 2620.0, "LAK": 2780.0, "HSE06": 2907.0}, {"member": "cell 5, site 165, In 43 (5 O)", "note": "Its form is shallow in r²SCAN, and may ionise in a larger cell.", "r²SCAN": 1579.0, "LAK": 1567.0, "HSE06": 1710.0}, {"member": "cell 6, site 143, In 1 (4 O)", "note": "Its form is shallow in r²SCAN, and may ionise in a larger cell.", "r²SCAN": 3698.0, "LAK": 3921.0, "HSE06": 3976.0}, {"member": "cell 6, site 173, In 29 (3 O)", "r²SCAN": 6206.0, "LAK": 6452.0, "HSE06": 6449.0}, {"member": "cell 6, site 86, In 46 (4 O)", "note": "Its form is shallow in r²SCAN, and may ionise in a larger cell.", "r²SCAN": 2109.0, "LAK": 2162.0, "HSE06": 2363.0}, {"member": "cell 7, site 106, In 16 (5 O)", "note": "Its form is shallow in r²SCAN, and may ionise in a larger cell.", "r²SCAN": 1594.0, "LAK": 1669.0, "HSE06": 1835.0}, {"member": "cell 7, site 130, In 4 (4 O)", "r²SCAN": 1894.0, "LAK": 1907.0, "HSE06": 2033.0}, {"member": "cell 7, site 169, In 1 (5 O)", "note": "Its form is shallow in r²SCAN, and may ionise in a larger cell.", "r²SCAN": 1280.0, "LAK": 1304.0, "HSE06": 1439.0}], "agreement": {"margin": 10.0, "all methods": {"on_each_member's_sign": {"agree": 9, "disagree": 0}, "on_each_pair's_order": {"agree": 36, "disagree": 0}}, "LAK against r²SCAN": {"on_each_member's_sign": {"agree": 9, "disagree": 0}, "on_each_pair's_order": {"agree": 36, "disagree": 0}, "mean_difference": 82.0, "mean_absolute_difference_as_percent_of_the_mean_size": 3.7, "mean_absolute_difference_in_changes_between_members_as_percent_of_their_mean_size": 7.7}, "HSE06 against r²SCAN": {"on_each_member's_sign": {"agree": 9, "disagree": 0}, "on_each_pair's_order": {"agree": 36, "disagree": 0}, "mean_difference": 216.0, "mean_absolute_difference_as_percent_of_the_mean_size": 8.3, "mean_absolute_difference_in_changes_between_members_as_percent_of_their_mean_size": 4.4}}}]}